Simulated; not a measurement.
{"formula": "Y3MgAg2", "space_group": "P4/mmm", "property": "electric field gradients and quadrupole couplings", "method": {"name": "r²SCAN", "program": "dft", "known_error": "In our tests on 74 crystals, 83 quadrupole couplings of various elements lay typically 10% from the measured ones, and within 25% four times in five, though small ones can be far off."}, "notes": ["The gradients are for atoms at rest. Vzz is the tensor's principal value of largest size. A coupling is the size of eQVzz/h, for the isotope's tabulated quadrupole moment Q (Stone, IAEA, INDC(NDS)-0833, 2021). A site's number counts its element's sites in the structure's order."], "caution": "Some of these results are doubtful; see the notes after them.", "values": {"sites": {"Y1": {"Vzz_1e21_V_per_m2": -1.19, "asymmetry": 0.0}, "Y2": {"Vzz_1e21_V_per_m2": 0.23, "asymmetry": 0.0}, "Mg": {"Vzz_1e21_V_per_m2": 0.06, "asymmetry": 0.0, "Vzz_axis": "along c", "isotope": "25Mg", "quadrupole_coupling_size_MHz": 0.266, "highest_NQR_line_MHz": 0.08}, "Ag": {"Vzz_1e21_V_per_m2": -1.43, "asymmetry": 0.0}}}, "structure": {"cell": {"a": 3.652, "c": 11.309}, "sites": [["Y", "1a", 0, 0, 0], ["Y", "2g", 0, 0, 0.3173], ["Mg", "1d", 0.5, 0.5, 0.5], ["Ag", "2h", 0.5, 0.5, 0.165]], "relaxed_in": "r²SCAN", "starting_structure": "a calculated one from the Alexandria database"}, "ground_state": {"method": "r²SCAN", "program": "dft", "energy_above_hull_meV_per_atom": 9, "magnetic_order": "none"}, "notes_on_the_results": {"notes": ["At Y1, Y2 and Ag, a coarser mesh of k-points may change the gradient by up to a quarter, or by 0.04 × 10²¹ V/m² where it is small."]}, "run_times": {"this_property": ["r²SCAN single point with electric field gradients (6 atoms, 2,420 k-points): 7 s on 16 vCPUs (AMD EPYC).", "r²SCAN single point with electric field gradients (6 atoms, 1,296 k-points): 16 s on 4 vCPUs (AMD EPYC).", "Together these used 2.9 vCPU-minutes."]}}